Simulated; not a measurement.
{"formula": "ScHf2Al9", "space_group": "P4/mmm", "property": "Bader charges", "method": {"name": "r²SCAN, with Bader's analysis of the density", "program": "our DFT code", "known_error": "In our tests on over 100 crystals, our DFT code's and VASP's mean charges of an element differed by 0.01 e in the median, and by about 0.3 e at most, in perchlorates, where our DFT code's match a calculation with all the electrons."}, "notes": ["Sites are numbered by element in the order of the structure's list, and are given only where an element's atoms differ by 0.05 e or more.", "A Bader charge is not an oxidation state: in a salt it's usually smaller, and in an alloy it also counts how the atoms share the space.", "Our own script averages the atoms' charges, and gives any maximum of the density on a bond between two like atoms of a non-metal or metalloid to those atoms.", "Electrons between the atoms, as in an electride, count as an atom's unless the density has a maximum there.", "The values leave out spin–orbit coupling."], "values": {"mean_charges_e": {"Sc": 1.25, "Hf": 0.69, "Al": -0.29}, "charges_of_unlike_sites_e": {"Al1": -0.4, "Al2": -0.24, "Al3": -0.24, "Al4": -0.32}, "mean_basin_volumes_Å3": {"Sc": 11.5, "Hf": 17.1, "Al": 17.4}}, "structure": {"cell": {"a": 4.064, "c": 12.23}, "sites": [["Sc", "1a", 0, 0, 0], ["Hf", "2g", 0, 0, 0.3337], ["Al", "1c", 0.5, 0.5, 0], ["Al", "2e", 0, 0.5, 0.5], ["Al", "2h", 0.5, 0.5, 0.334], ["Al", "4i", 0, 0.5, 0.1669]], "relaxed_in": "r²SCAN", "starting_structure": "a calculated one from the Alexandria database"}, "ground_state": {"method": "r²SCAN", "program": "our DFT code", "energy_above_hull_meV_per_atom": 14, "magnetic_order": "none"}, "run_times": {"this_property": ["Our DFT code, r²SCAN single point with Bader charges (12 atoms, 432 k-points): 33 s on 4 vCPUs (Intel Xeon)."]}}